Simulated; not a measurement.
{"material": "amorphous Si₈₅Al₁₅ oxide", "family": "silicate glasses and oxynitrides", "design": {"base": "Si", "second": "Al", "second_percent": 15, "third": null, "third_percent": 0, "fourth": null, "fourth_percent": 0, "nitrogen": 0}, "nominal_atomic_percent": {"Al": 5.13, "O": 65.81, "Si": 29.06}, "method": "One cell of this glass, which learned potentials quenched from the melt and DFT then relaxed. One cell's values scatter about the glass's. Springs kept the hot anions from pairing. So fast a quench leaves more disorder than a real glass has, and the composition may really crystallise or unmix. VASP then calculated the cells in r²SCAN+rVV10 at one k-point, without spin. A cell counts as relaxed if no force is over 0.15 eV/Å. A learned potential proposes how the ions follow a strain or a field, and directions in which it slides are pinned. That can leave one cell's modulus a fifth too high. The moduli are Voigt's averages, an upper bound. Neighbours are counted within 1.32 times the cation's usual distance to its three nearest anions, and their means are over the cations. The mean bond length averages each kind of bond's median. The formation energy is from the elements' crystals and molecules, whose runs had their own cutoff and k-meshes, with no correction. The electrons' responses are plain r²SCAN's. The spectrum is of independent electrons on a finer mesh, with the empty bands raised by HSE06's shift. Tauc's line is fitted where α is 30,000 to 200,000 per cm, and no gap is given where it ends well below the cells' lowest transitions. The index is at 633 nm, from ε∞ in a finite field, with that spectrum's dispersion.", "check_against_measurements": {"summary": "Against measurements on dense films and bulk glasses of oxides and oxynitrides, this method's mean error, and its root-mean-square error in a change, were: density 1% low and 5% (45 cases); Young's modulus 18% low and 21% (29 cases); index 1% high and 3% (34 cases); dielectric constant κ 3% low and 37% (76 cases); Tauc gap 13% low and 23% (31 cases, and 1 with no value). Over amorphous materials of all sorts, they were 1% high and 2% for 50 bond lengths, and 1% high and 13% for 53 coordination numbers. No formation energy or thermal conductivity was compared.", "properties": {"density": {"bar": "met", "least_change_taken_as_resolved": "12%"}, "Young's modulus": {"bar": "missed, with an error in a change of 21% (23% among films), against a bar of 11% and 64% for predicting no change", "least_change_taken_as_resolved": "26%"}, "refractive index": {"bar": "missed, with an error in a change of 4.1% among films, against a bar of 3.5% and 19% for predicting no change", "least_change_taken_as_resolved": "7%"}, "dielectric constant κ": {"bar": "missed, with an error in a change of 37% (45% among films), against a bar of 15% and 90% for predicting no change", "least_change_taken_as_resolved": "57%"}, "Tauc gap": {"bar": "missed, with an error in a change of 23%, against a bar of 9% and 39% for predicting no change", "least_change_taken_as_resolved": "26%"}, "mean bond length": {"bar": "missed, with an error in a change of 2.7% among films, against a bar of 2% and 22% for predicting no change", "least_change_taken_as_resolved": "4%"}, "mean coordination number": {"bar": "missed, with an error in a change of 13% (15% among films), against a bar of 10% and 69% for predicting no change", "least_change_taken_as_resolved": "17%"}}}, "atoms_in_the_cell": {"Al": 4, "O": 64, "Si": 29}, "density_g_per_cm3": 2.307, "youngs_modulus_gpa": 84.472, "mean_coordination": 4.061, "mean_bond_length_angstrom": 1.637, "formation_energy_ev_per_atom": -2.994, "static_dielectric_constant": 4.12, "refractive_index": 1.482, "tauc_gap_ev": 7.549, "bulk_modulus_gpa": 47.368, "shear_modulus_gpa": 35.116, "electronic_dielectric_constant": 2.173, "hse06_gap_between_levels_at_gamma_ev": 6.789, "failures": [], "structure_from_the_learned_potential": {"cubic_cell_side_angstrom": 11.203, "positions_angstrom": {"Al": [[8.681, 5.123, 3.929], [2.447, 3.002, 5.813], [0.681, 0.089, 4.868], [3.636, 5.406, 4.902]], "O": [[10.241, 5.81, 4.339], [1.384, 1.174, 8.029], [7.996, 2.023, 0.947], [0.933, 3.477, 6.941], [4.603, 8.546, 8.019], [10.35, 10.571, 9.051], [1.981, 3.141, 2.326], [4.668, 5.879, 0.306], [10.899, 0.028, 6.437], [0.671, 6.245, 6.799], [0.682, 2.729, 0.105], [10.604, 10.621, 0.569], [9.688, 8.537, 3.893], [9.58, 4.09, 0.677], [8.391, 3.726, 2.985], [6.896, 4.384, 0.874], [2.03, 0.71, 1.453], [9.229, 8.693, 10.502], [8.454, 2.272, 9.551], [8.309, 6.271, 9.639], [4.564, 4.158, 2.189], [6.759, 6.123, 7.46], [4.565, 8.379, 10.788], [0.123, 7.052, 9.191], [0.421, 7.208, 2.561], [6.99, 8.086, 5.827], [8.804, 6.538, 2.544], [8.248, 11.117, 10.61], [7.315, 7.418, 0.527], [11.044, 8.759, 7.203], [6.109, 1.59, 10.392], [2.569, 5.947, 3.674], [4.392, 0.19, 0.563], [10.542, 3.854, 9.417], [6.151, 6.278, 2.477], [7.886, 10.302, 4.818], [2.952, 7.502, 1.6], [4.11, 1.652, 2.741], [7.302, 8.702, 2.815], [3.645, 1.305, 9.433], [4.23, 9.24, 5.397], [0.114, 10.662, 3.371], [8.523, 4.271, 7.855], [8.649, 9.829, 7.199], [2.495, 7.002, 10.349], [3.467, 3.575, 4.429], [10.029, 2.143, 7.466], [2.312, 10.865, 4.981], [0.95, 1.815, 5.378], [1.837, 5.058, 8.853], [0.574, 5.348, 11.161], [3.497, 10.805, 7.466], [3.768, 10.273, 2.859], [3.488, 2.162, 6.875], [10.852, 1.58, 2.11], [2.794, 4.831, 6.34], [9.368, 6.738, 7.356], [6.09, 10.353, 6.797], [7.498, 5.6, 5.024], [5.352, 10.496, 9.546], [5.014, 6.261, 5.405], [6.836, 8.399, 9.387], [8.923, 10.761, 2.493], [2.203, 8.492, 3.911]], "Si": [[4.832, 0.613, 10.28], [9.633, 10.271, 10.497], [10.21, 10.127, 7.485], [3.023, 1.073, 7.941], [5.304, 8.899, 9.45], [1.093, 2.04, 1.503], [1.505, 4.961, 7.296], [9.378, 3.122, 8.57], [7.961, 7.709, 10.298], [8.215, 5.839, 8.072], [8.474, 9.591, 3.511], [3.155, 9.729, 4.279], [4.572, 9.753, 6.899], [5.579, 5.148, 1.426], [3.565, 0.361, 1.918], [7.683, 1.428, 10.678], [2.035, 7.245, 2.918], [0.323, 1.795, 6.958], [10.235, 7.09, 3.377], [10.914, 3.985, 10.986], [8.223, 3.558, 1.406], [3.522, 3.142, 2.858], [10.451, 11.187, 2.121], [1.241, 6.134, 9.917], [7.387, 9.605, 6.197], [10.879, 7.216, 7.635], [6.515, 6.518, 5.887], [7.374, 7.27, 2.105], [3.685, 7.176, 0.205]]}}, "structure_relaxed_by_dft": {"cubic_cell_side_angstrom": 11.189, "positions_angstrom": {"Al": [[8.684, 5.134, 3.927], [2.457, 2.989, 5.859], [0.678, 0.134, 4.876], [3.607, 5.379, 4.901]], "O": [[10.245, 5.827, 4.326], [1.389, 1.118, 8.061], [8.043, 2.014, 0.949], [0.96, 3.447, 7.054], [4.64, 8.508, 7.98], [10.383, 10.531, 9.025], [1.966, 3.12, 2.343], [4.603, 5.842, 0.308], [10.895, 0.039, 6.431], [0.586, 6.179, 6.778], [0.699, 2.813, 0.092], [10.622, 10.567, 0.564], [9.694, 8.533, 3.811], [9.543, 4.127, 0.67], [8.372, 3.74, 2.989], [6.852, 4.349, 0.87], [2.023, 0.718, 1.387], [9.257, 8.648, 10.46], [8.41, 2.294, 9.533], [8.306, 6.214, 9.623], [4.548, 4.14, 2.225], [6.709, 6.094, 7.444], [4.614, 8.314, 10.746], [0.096, 7.115, 9.137], [0.437, 7.187, 2.505], [6.968, 8.087, 5.842], [8.792, 6.52, 2.516], [8.293, 11.094, 10.584], [7.329, 7.411, 0.511], [11.019, 8.743, 7.101], [6.12, 1.535, 10.439], [2.557, 5.924, 3.66], [4.397, 0.085, 0.575], [10.492, 3.89, 9.395], [6.115, 6.273, 2.453], [7.909, 10.284, 4.805], [3.015, 7.541, 1.648], [4.086, 1.62, 2.717], [7.281, 8.675, 2.815], [3.654, 1.244, 9.464], [4.218, 9.22, 5.382], [0.091, 10.722, 3.38], [8.513, 4.268, 7.781], [8.635, 9.84, 7.21], [2.423, 7.099, 10.409], [3.454, 3.541, 4.452], [10.018, 2.123, 7.483], [2.303, 10.875, 4.987], [0.964, 1.849, 5.414], [1.846, 5.155, 8.866], [0.5, 5.43, 11.131], [3.488, 10.75, 7.469], [3.704, 10.236, 2.86], [3.494, 2.131, 6.914], [10.82, 1.59, 2.026], [2.765, 4.823, 6.346], [9.291, 6.782, 7.339], [6.083, 10.37, 6.765], [7.493, 5.641, 4.998], [5.395, 10.449, 9.524], [4.987, 6.246, 5.375], [6.876, 8.356, 9.329], [8.897, 10.746, 2.45], [2.151, 8.463, 3.957]], "Si": [[4.855, 0.55, 10.294], [9.663, 10.225, 10.467], [10.211, 10.11, 7.457], [3.029, 1.027, 7.97], [5.345, 8.852, 9.412], [1.09, 2.054, 1.462], [1.485, 4.962, 7.323], [9.341, 3.13, 8.549], [7.984, 7.667, 10.266], [8.175, 5.826, 8.043], [8.462, 9.578, 3.479], [3.115, 9.706, 4.292], [4.579, 9.73, 6.878], [5.539, 5.124, 1.424], [3.537, 0.325, 1.898], [7.705, 1.41, 10.676], [2.038, 7.239, 2.918], [0.337, 1.789, 7.005], [10.234, 7.078, 3.322], [10.872, 4.04, 10.961], [8.204, 3.559, 1.409], [3.507, 3.112, 2.878], [10.427, 11.183, 2.093], [1.2, 6.221, 9.911], [7.388, 9.608, 6.189], [10.822, 7.215, 7.581], [6.483, 6.519, 5.873], [7.351, 7.251, 2.087], [3.676, 7.185, 0.219]]}}, "run_times": ["melt and quench on the learned potential PET-MAD-S 1.6 (with VASP's single points, to correct its pressure), 4 runs (97 to 102 atoms): 5,007 to 5,556 s each on 4 vCPUs (AMD EPYC).", "r²SCAN+rVV10 relaxation in VASP, 6 runs (97 to 102 atoms): 191 to 400 s each on 16 vCPUs (AMD EPYC, Intel Xeon).", "r²SCAN response to a field in VASP, 4 runs (97 to 102 atoms): 709 to 927 s each on 16 vCPUs (AMD EPYC, Intel Xeon).", "r²SCAN+rVV10 force constants in VASP, 4 runs (97 to 102 atoms): 413 to 784 s each on 16 vCPUs (AMD EPYC, Intel Xeon).", "r²SCAN+rVV10 elastic constants in VASP, 6 runs (97 to 102 atoms): 454 to 1,148 s each on 16 vCPUs (AMD EPYC, Intel Xeon).", "HSE06 levels in VASP, 4 runs (97 to 102 atoms): 81 to 132 s each on 16 vCPUs (AMD EPYC, Intel Xeon).", "r²SCAN optical spectrum in VASP, 4 runs (97 to 102 atoms): 403 to 768 s each on 16 vCPUs (AMD EPYC, Intel Xeon).", "r²SCAN response to a field in VASP (again, by damped steps, as the Born charges had missed their sum rule) (97 atoms): 1,264 s on 16 vCPUs (AMD EPYC).", "melt and quench on the learned potential PET-MAD-S 1.6, 2 runs (102 atoms): 7,763 to 7,839 s each on 4 vCPUs (AMD EPYC)."]}